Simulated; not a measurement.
{"formula": "CuScSnS4", "space_group": "Imma", "property": "Bader charges", "method": {"name": "r²SCAN, with Bader's analysis of the density", "program": "our DFT code", "known_error": "In our tests on over 100 crystals, our DFT code's and VASP's mean charges of an element differed by 0.01 e in the median, and by about 0.3 e at most, in perchlorates, where our DFT code's match a calculation with all the electrons."}, "notes": ["Sites are numbered by element in the order of the structure's list, and are given only where an element's atoms differ by 0.05 e or more.", "A Bader charge is not an oxidation state: in a salt it's usually smaller, and in an alloy it also counts how the atoms share the space.", "Our own script averages the atoms' charges, and gives any maximum of the density on a bond between two like atoms of a non-metal or metalloid to those atoms.", "The values leave out spin–orbit coupling.", "The remaining notes are on the crystal's structure and ground state.", "r²SCAN puts Cu's and Ag's filled d levels too high, so such a compound's gap is typically 0.6 to 1.1 eV too narrow, and can close."], "values": {"mean_charges_e": {"Cu": 0.62, "Sc": 1.88, "Sn": 1.66, "S": -1.04}, "charges_of_unlike_sites_e": {"S1": -1.09, "S2": -0.98}, "mean_basin_volumes_Å3": {"Cu": 14.5, "Sc": 10.0, "Sn": 14.8, "S": 25.9}}, "structure": {"cell": {"a": 7.334, "b": 7.448, "c": 10.45}, "sites": [["Cu", "4e", 0, 0.25, 0.6342], ["Sc", "4c", 0.25, 0.25, 0.25], ["Sn", "4a", 0, 0, 0], ["S", "8h", 0, 0.0084, 0.2461], ["S", "8i", 0.2463, 0.25, 0.0006]], "relaxed_in": "r²SCAN", "starting_structure": "a calculated one from the Alexandria database"}, "ground_state": {"method": "r²SCAN", "program": "our DFT code", "energy_above_hull_meV_per_atom": 3, "magnetic_order": "none"}, "run_times": {"this_property": ["Our DFT code, r²SCAN single point with Bader charges (14 atoms, 5×5×5 k-mesh): 19 s on 4 vCPUs (AMD EPYC)."]}}